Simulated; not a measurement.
{"case": "O as an interstitial at the interface of CoSi₂(111) on Si(111), type B", "method": "The results below are calculated by density functional theory, and not measured. Each follows the name of its functional. The learned potential PET-MAD relaxed 141 starting structures. From its lowest, the roomiest holes and displacements of the best, r²SCAN in our DFT code (PAW, 500 eV, Gaussian smearing of 0.1 eV) relaxed 28 to 0.02 eV/Å on a shifted 3×3 k-mesh, and gave the listed sites' values on 6×6. The slab has a dipole correction. Its two ends are held, at the distance that PET-MAD's relaxation or else the clean cell gave, unless r²SCAN's stress across it was over 0.3 GPa and so reset that. HSE06, also in our DFT code, ran on the whole cell at r²SCAN's structures. Its value is its difference from r²SCAN on 4×4, added to r²SCAN's. Taking that on 3×3 instead moves the energies and shifts that are given by up to 0.05 eV. For 4 of HSE06's sites our DFT code warned that a state with a gap or unpaired electrons might lie lower, which wasn't pursued. Band edges are the bulk crystal's in the same functional, placed in the cell by the potential at its atoms. For the lower density, only each region's lowest site, and any undistorted rival of a distorted one, were relaxed again by r²SCAN in a wider cell, with spin where they had it and values on 3×3. The meshes leave a change of under about 0.03 eV between the densities unresolved. A site has spin only where a moment is given. Nothing has spin–orbit coupling.", "check_against_measurements": "This method failed its check against measurements: r²SCAN missed 14 segregation and partition energies at silicides and germanides by 0.46 eV (root mean square), against 0.28 eV for guessing zero, though nearly all of those rest on one study each and about half weren't at equilibrium. Its shifts at the lowest site missed 22 measured changes in the effective barrier, mostly at unknown densities of dopant, by 0.26 eV, against 0.29 eV for guessing no change, and had the right sign for only 11 of the 15 that were 0.1 eV or more. No measurement tested the segregation energy from the semiconductor's interior, which site is lowest, the barriers themselves, or any value in HSE06 or at the lower density.", "numerical_checks": "In 24 cases at contacts, r²SCAN single points in VASP came within 0.08 eV of our DFT code's for one segregation energy each and any shift, and a finer k-mesh moved those by up to 0.04 eV. A longer search found no lower site for that energy but for a form of Se in Si that only a dense sheet can take. A slab thinner by a fifth moved four dopants' energies at one contact by up to 0.07 eV from the semiconductor's interior and 0.13 eV from the metal's.", "limits": "This is one ordered interface at 0 K, with one dopant atom in each cell. It has no steps, dislocations, vacancies, clusters or second phases, which can dominate a real sample, and nothing tests whether so much of the dopant would dissolve.", "interface": "Calculated figures here are r²SCAN's, unless another method is named. CoSi₂ (fluorite type, space group Fm-3m, with a = 5.32 Å before straining) is laid with its (111) face on Si(111), and its [−1 0 1] direction along the semiconductor's [1 0 −1]. The semiconductor has r²SCAN's own lattice, and the contact is strained to fit it, by +2.4% both along that direction and across it. That leaves it under a mean tension of 5.6 GPa, which a relaxed film lacks. That stress lowers a dopant's energy inside the contact by about 0.18 eV for each 5 Å³ that it adds, and does the opposite for one that shrinks the crystal. The Si ends in a plane of 4 Si. The next plane has 4 Si, and the one over it 4 Co. The bonds from the semiconductor to the contact, up to 1.2 times the sum of the covalent radii, are 4 Si–Co of 2.35 Å. In type B the silicide is turned by 180° about the normal. Each Co atom at the interface has eight Si neighbours. The slab has 29 Å of the semiconductor under 16 Å of the contact. The contact's far face is held on the strained crystal's sites, and is bare. Hydrogen closes every bond of the semiconductor's far face. The learned potential PET-MAD searched over where each crystal ends and how the two lie, with single atoms of Co and Si added or removed, and r²SCAN relaxed 5 of its lowest structures. The lowest of those was taken. Short anneals with that potential then found no lower arrangement of the same atoms. The search may have missed a lower structure, and kept only abrupt ones, so any mixing or further reaction of the two crystals is left out. The structure wasn't compared with a measured one.", "definitions": "The segregation energy is that of the cell with O on the lowest site found at the interface, less that with it on the lowest found in one side's interior, both as an interstitial. It is negative where the dopant prefers the interface, which reaches from about 3.1 Å under the boundary to 2.9 Å over it. The boundary is the height at which Si, below, meets CoSi₂. The energies in sites count from that lowest site at the interface. Every cell is neutral and has one dopant, so in an interior too the dopants form a sheet. Its carriers can pass to the other side, 1 to 2 nm away, so that reference isn't a bulk crystal's at a set Fermi level. The shift is the doped cell's barrier for electrons less the clean cell's, from the electrostatic potential at the deep atoms of each side, so that it includes any band bending in the first 1 to 2 nm. The barrier for holes changes by as much the other way. A barrier lies between the Fermi level and a band edge of bulk Si, and is negative where the Fermi level is in that band. O was also tried in place of Co or Si, with DFT only where the potential put that near the lowest. Sites that replace different atoms are compared at the chemical potentials that the crystals Si and CoSi₂ set.", "warnings": ["In r²SCAN the fit leaves CoSi₂ under a mean tension of 5.6 GPa, which can move a misfitting dopant's energy there by tenths of an eV from a relaxed film's.", "Some of these results are doubtful; see the notes after them."], "dopant_density_in_1e14_per_cm2": 1.95, "segregation_energy_eV": {"from the interior of Si": {"r2SCAN": 0.04, "HSE06": 0.02}, "from the interior of CoSi₂": {"r2SCAN": -1.16, "HSE06": -0.97}}, "electron_barrier_shift_eV": {"r2SCAN": -0.04, "HSE06": -0.07}, "lowest_site_at_the_interface": {"relaxed_in": "r2SCAN", "place": "the interface", "sort": "as an interstitial", "height_over_the_boundary_A": -3.2, "neighbours": "2 Si at 1.61 to 1.62 Å"}, "partition_energy_eV": {"inside CoSi₂ less inside Si": {"r2SCAN": 1.2, "HSE06": 0.99}}, "barriers_eV": {"r2SCAN": {"clean": {"for electrons": 0.53, "for holes": 0.25}, "doped": {"for electrons": 0.49, "for holes": 0.29}}, "HSE06": {"clean": {"for electrons": 0.71, "for holes": 0.45}, "doped": {"for electrons": 0.64, "for holes": 0.52}}}, "at_a_lower_density_in_r2SCAN": {"dopant_density_in_1e14_per_cm2": 0.65, "segregation_energy_eV": {"from the interior of Si": 0.02, "from the interior of CoSi₂": -1.23}, "electron_barrier_shift_eV": 0.0, "neighbours_at_the_interface": "2 Si at 1.60 to 1.62 Å"}, "sites": [{"relaxed_in": "r2SCAN", "place": "the interior of Si", "sort": "as an interstitial", "height_over_the_boundary_A": -15.7, "neighbours": "2 Si at 1.61 Å", "counts_as_the_interface": false, "energy_eV": {"r2SCAN": -0.04, "HSE06": -0.02}}, {"relaxed_in": "r2SCAN", "place": "the interface", "sort": "as an interstitial", "height_over_the_boundary_A": -3.2, "neighbours": "2 Si at 1.61 to 1.62 Å", "counts_as_the_interface": true, "energy_eV": {"r2SCAN": 0.0, "HSE06": 0.0}, "electron_barrier_shift_eV": {"r2SCAN": -0.04, "HSE06": -0.07}}, {"relaxed_in": "r2SCAN", "place": "the interface", "sort": "as an interstitial", "height_over_the_boundary_A": -1.7, "neighbours": "2 Si at 1.63 to 1.65 Å", "counts_as_the_interface": true, "energy_eV": {"r2SCAN": 0.07, "HSE06": 0.1}, "electron_barrier_shift_eV": {"r2SCAN": 0.02, "HSE06": 0.01}}, {"relaxed_in": "r2SCAN", "place": "the interface", "sort": "as an interstitial", "height_over_the_boundary_A": -1.1, "neighbours": "3 Si at 1.72 to 1.96 Å", "counts_as_the_interface": true, "energy_eV": {"r2SCAN": 0.12}, "electron_barrier_shift_eV": {"r2SCAN": -0.16}}, {"relaxed_in": "r2SCAN", "place": "the interface", "sort": "as an interstitial", "height_over_the_boundary_A": -0.1, "neighbours": "2 Si at 1.66 to 1.68 Å and 1 Co at 1.96 Å", "counts_as_the_interface": true, "energy_eV": {"r2SCAN": 0.78}, "electron_barrier_shift_eV": {"r2SCAN": 0.09}}, {"relaxed_in": "r2SCAN", "place": "the interior of CoSi₂", "sort": "as an interstitial", "height_over_the_boundary_A": 10.7, "neighbours": "2 Si at 1.68 Å and 2 Co at 2.02 Å", "counts_as_the_interface": false, "energy_eV": {"r2SCAN": 1.16, "HSE06": 0.97}}], "change_in_an_electrons_potential_energy": {"about": "In r²SCAN, with the dopant on that lowest site: the median over the other atoms in slices of 4 Å, against the deep atoms of Si.", "height_over_the_boundary_A": [-30, -27, -22, -17, -14, -10, -6, -2, 2, 6, 10, 14, 17], "eV": [0.0, 0.0, 0.0, 0.0, 0.0, -0.02, -0.03, -0.05, 0.08, 0.05, 0.05, 0.04, 0.04]}, "structures": {"about": "Cartesian positions in Å, both relaxed in r²SCAN. The doped one has the lowest site at the interface, and began from PET-MAD's relaxed structure. Atoms count from 1.", "cell": [[7.6993, 0.0, 0.0], [-3.8496, 6.6678, 0.0], [0.0, 0.0, 61.9063]], "boundary_z": 38.22, "held_atoms": [1, 2, 8, 9, 15, 16, 22, 23, 29, 30, 31, 32, 120, 122, 123, 131, 133, 134, 142, 144, 145, 153, 155, 156], "clean": ["Si -1.916 3.330 7.995", "Si 0.008 4.442 8.755", "Si 0.011 4.439 11.109", "Si 1.936 5.550 11.895", "Si 1.938 5.548 14.251", "Si -3.836 6.660 15.037", "Si -3.834 6.658 17.394", "Si -3.840 6.665 7.995", "Si 1.934 1.108 8.755", "Si 1.936 1.105 11.109", "Si 3.861 2.217 11.895", "Si 3.863 2.215 14.251", "Si -1.911 3.326 15.037", "Si -1.909 3.324 17.394", "Si 1.934 3.331 7.996", "Si 3.859 4.442 8.755", "Si 3.861 4.439 11.109", "Si -1.913 5.550 11.895", "Si -1.911 5.548 14.252", "Si 0.013 6.660 15.037", "Si 0.015 6.658 17.394", "Si 0.009 6.664 7.995", "Si 5.783 1.107 8.755", "Si 5.786 1.105 11.109", "Si 0.011 2.217 11.895", "Si 0.013 2.215 14.251", "Si 1.938 3.326 15.037", "Si 1.940 3.324 17.394", "H -1.917 3.331 6.500", "H -3.843 6.665 6.500", "H 1.934 3.329 6.501", "H 0.007 6.664 6.500", "Si 1.940 1.101 18.180", "Si 1.942 1.100 20.537", "Si 3.867 2.211 21.322", "Si 3.869 2.209 23.679", "Si -1.906 3.320 24.465", "Si -1.904 3.319 26.822", "Si 0.021 4.430 27.608", "Si 0.022 4.428 29.965", "Si 1.947 5.540 30.750", "Si 0.015 4.435 18.180", "Si 0.017 4.433 20.537", "Si 1.942 5.545 21.322", "Si 1.944 5.543 23.679", "Si -3.831 6.654 24.465", "Si -3.828 6.652 26.822", "Si 1.946 1.096 27.608", "Si 1.947 1.094 29.965", "Si 3.872 2.206 30.750", "Si 5.790 1.101 18.180", "Si 5.792 1.100 20.537", "Si 0.017 2.211 21.322", "Si 0.019 2.209 23.679", "Si 1.944 3.320 24.465", "Si 1.946 3.319 26.822", "Si 3.870 4.430 27.608", "Si 3.872 4.428 29.965", "Si -1.903 5.540 30.750", "Si 3.865 4.435 18.180", "Si 3.867 4.434 20.537", "Si -1.908 5.545 21.322", "Si -1.906 5.543 23.679", "Si 0.019 6.654 24.465", "Si 0.021 6.652 26.822", "Si 5.795 1.096 27.608", "Si 5.797 1.095 29.965", "Si 0.022 2.206 30.750", "Si 1.948 5.539 33.107", "Si -3.827 6.650 33.893", "Si -3.823 6.648 36.241", "Si 1.951 1.092 37.137", "Si 0.019 2.199 39.100", "Si 0.023 2.205 33.107", "Si 1.948 3.316 33.893", "Si 1.952 3.315 36.241", "Si 3.876 4.426 37.137", "Si 1.944 5.532 39.100", "Co 5.794 1.087 39.485", "Si 5.798 1.085 41.914", "Si 1.945 3.310 40.379", "Co 0.021 6.643 42.619", "Si -0.001 6.655 44.929", "Si 0.017 2.200 43.371", "Co 0.020 4.421 39.484", "Si 0.024 4.419 41.914", "Si 3.870 6.644 40.379", "Co 5.795 3.309 42.619", "Si 5.773 3.321 44.929", "Si 1.941 5.534 43.371", "Si -1.902 5.538 33.108", "Si 0.023 6.650 33.893", "Si 0.027 6.648 36.241", "Si 5.801 1.092 37.138", "Si 3.869 2.199 39.100", "Si 3.873 2.205 33.107", "Si -1.902 3.316 33.893", "Si -1.898 3.314 36.241", "Si 0.026 4.426 37.137", "Si -1.905 5.532 39.100", "Co 1.944 1.087 39.484", "Si 1.949 1.085 41.914", "Si 5.795 3.310 40.379", "Co 3.870 6.643 42.619", "Si 3.849 6.655 44.929", "Si 3.866 2.200 43.371", "Co 3.869 4.421 39.485", "Si 3.874 4.419 41.914", "Si 0.020 6.644 40.379", "Co 1.946 3.309 42.619", "Si 1.924 3.321 44.929", "Si -1.908 5.534 43.371", "Co -1.926 5.544 45.662", "Si -1.922 5.541 47.957", "Si 5.772 1.100 46.368", "Co 3.847 4.433 48.674", "Si 3.862 4.424 50.980", "Si -0.007 6.658 49.381", "Co 1.934 3.315 51.678", "Si 1.925 3.321 53.972", "Si -1.920 5.540 52.421", "Co 0.000 2.209 54.689", "Si 3.850 4.431 55.406", "Co -0.001 2.210 45.662", "Si 0.003 2.207 47.957", "Si 3.847 4.434 46.368", "Co 5.772 1.099 48.674", "Si 5.787 1.091 50.980", "Si 1.918 3.324 49.381", "Co 0.009 6.649 51.678", "Si 0.000 6.654 53.972", "Si 0.004 2.206 52.421", "Co -1.925 5.543 54.689", "Si 5.774 1.097 55.406", "Co 1.924 5.544 45.662", "Si 1.928 5.541 47.957", "Si 1.922 1.100 46.368", "Co -0.003 4.433 48.674", "Si 0.012 4.424 50.980", "Si 3.843 6.658 49.381", "Co 5.783 3.315 51.678", "Si 5.774 3.321 53.972", "Si 1.929 5.540 52.421", "Co 3.850 2.209 54.689", "Si 0.000 4.431 55.406", "Co 3.848 2.210 45.662", "Si 3.853 2.207 47.957", "Si -0.003 4.434 46.368", "Co 1.922 1.099 48.674", "Si 1.937 1.091 50.980", "Si 5.768 3.324 49.381", "Co 3.858 6.649 51.678", "Si 3.850 6.654 53.972", "Si 3.854 2.206 52.421", "Co 1.925 5.543 54.689", "Si 1.925 1.097 55.406"], "doped": ["Si -1.916 3.330 7.722", "Si 0.008 4.442 8.482", "Si 0.024 4.447 10.837", "Si 1.950 5.559 11.625", "Si 1.962 5.563 13.982", "Si -3.811 6.676 14.768", "Si -3.798 6.680 17.125", "Si -3.840 6.665 7.722", "Si 1.934 1.108 8.482", "Si 1.949 1.113 10.838", "Si 3.875 2.226 11.626", "Si 3.887 2.230 13.984", "Si -1.885 3.342 14.771", "Si -1.873 3.347 17.130", "Si 1.934 3.331 7.722", "Si 3.859 4.442 8.482", "Si 3.874 4.447 10.838", "Si -1.899 5.559 11.625", "Si -1.887 5.563 13.983", "Si 0.039 6.675 14.771", "Si 0.052 6.680 17.129", "Si 0.009 6.664 7.722", "Si 5.783 1.107 8.482", "Si 5.798 1.113 10.838", "Si 0.025 2.226 11.625", "Si 0.038 2.230 13.983", "Si 1.964 3.342 14.771", "Si 1.976 3.347 17.129", "H -1.917 3.331 6.227", "H -3.843 6.665 6.227", "H 1.934 3.329 6.228", "H 0.007 6.664 6.227", "Si 1.976 1.124 17.913", "Si 1.988 1.129 20.270", "Si 3.916 2.241 21.049", "Si 3.928 2.246 23.402", "Si -1.851 3.356 24.195", "Si -1.842 3.359 26.549", "Si 0.091 4.474 27.293", "Si 0.100 4.475 29.626", "Si 1.997 5.574 30.450", "Si 0.053 4.459 17.920", "Si 0.065 4.464 20.280", "Si 1.993 5.577 21.067", "Si 2.006 5.582 23.427", "Si -3.769 6.694 24.224", "Si -3.756 6.700 26.589", "Si 2.023 1.146 27.376", "Si 2.039 1.153 29.745", "Si 3.961 2.264 30.562", "Si 5.829 1.124 17.915", "Si 5.842 1.129 20.273", "Si 0.067 2.240 21.064", "Si 0.080 2.245 23.424", "Si 2.011 3.355 24.203", "Si 2.027 3.359 26.560", "Si 3.947 4.472 27.368", "Si 3.961 4.476 29.734", "Si -1.783 5.577 30.485", "Si 3.902 4.460 17.915", "Si 3.915 4.466 20.273", "Si -1.859 5.577 21.065", "Si -1.848 5.583 23.425", "Si 0.080 6.700 24.204", "Si 0.093 6.709 26.562", "Si 5.866 1.149 27.369", "Si 5.877 1.156 29.736", "Si 0.109 2.296 30.492", "Si 2.004 5.580 32.792", "Si -3.723 6.715 33.340", "Si -3.642 6.765 36.545", "Si 2.205 1.250 37.104", "Si -0.049 2.149 39.090", "Si 0.131 2.339 32.854", "Si 2.065 3.404 33.742", "Si 2.093 3.452 36.144", "Si 4.014 4.467 37.206", "Si 1.892 5.481 39.101", "Co 5.723 1.045 39.506", "Si 5.749 1.043 41.912", "Si 1.901 3.254 40.367", "Co -0.031 6.596 42.607", "Si -0.040 6.619 44.918", "Si -0.028 2.157 43.368", "Co -0.032 4.373 39.440", "Si -0.024 4.375 41.896", "Si 3.821 6.598 40.373", "Co 5.757 3.270 42.621", "Si 5.736 3.288 44.928", "Si 1.894 5.491 43.363", "Si -1.737 5.575 32.844", "Si 0.148 6.718 33.739", "Si 0.202 6.713 36.141", "Si 5.891 1.208 37.193", "Si 3.803 2.142 39.043", "Si 3.979 2.274 32.942", "Si -1.802 3.384 33.765", "Si -1.771 3.402 36.172", "Si 0.151 4.506 37.080", "Si -1.968 5.470 39.091", "Co 1.877 1.030 39.464", "Si 1.902 1.042 41.899", "Si 5.744 3.263 40.383", "Co 3.826 6.602 42.614", "Si 3.812 6.621 44.925", "Si 3.821 2.159 43.364", "Co 3.814 4.350 39.513", "Si 3.826 4.373 41.913", "Si -0.035 6.608 40.365", "Co 1.891 3.264 42.609", "Si 1.885 3.286 44.919", "Si -1.954 5.493 43.368", "Co -1.964 5.511 45.661", "Si -1.950 5.519 47.955", "Si 5.733 1.066 46.365", "Co 3.820 4.411 48.671", "Si 3.848 4.416 50.978", "Si -0.032 6.636 49.379", "Co 1.920 3.307 51.677", "Si 1.925 3.321 53.972", "Si -1.933 5.532 52.420", "Co 0.000 2.209 54.689", "Si 3.850 4.431 55.406", "Co -0.038 2.176 45.661", "Si -0.025 2.185 47.955", "Si 3.809 4.400 46.364", "Co 5.744 1.077 48.672", "Si 5.773 1.082 50.978", "Si 1.893 3.303 49.379", "Co -0.005 6.641 51.677", "Si 0.000 6.654 53.972", "Si -0.008 2.198 52.420", "Co -1.925 5.543 54.689", "Si 5.774 1.098 55.406", "Co 1.887 5.511 45.655", "Si 1.899 5.519 47.953", "Si 1.887 1.067 46.365", "Co -0.030 4.410 48.672", "Si -0.002 4.417 50.978", "Si 3.817 6.636 49.380", "Co 5.769 3.307 51.677", "Si 5.774 3.321 53.972", "Si 1.918 5.532 52.421", "Co 3.850 2.209 54.689", "Si 0.000 4.431 55.406", "Co 3.811 2.176 45.655", "Si 3.825 2.185 47.952", "Si -0.039 4.402 46.365", "Co 1.895 1.077 48.672", "Si 1.923 1.082 50.978", "Si 5.742 3.303 49.379", "Co 3.845 6.641 51.677", "Si 3.850 6.654 53.972", "Si 3.842 2.198 52.421", "Co 1.925 5.543 54.689", "Si 1.925 1.098 55.406", "O -3.826 6.622 34.955"]}, "notes_on_the_results": {"warnings": ["1 of the relaxed structures had rearranged the cell in a way that also lowers the clean one, and was set aside. So the clean structure isn't the lowest of its composition."]}, "run_times": ["r²SCAN relaxation in our DFT code, 38 runs (156 to 157 atoms): 93 to 550 s each on 16 vCPUs (AMD EPYC).", "search of the dopant's sites with the learned potential PET-MAD (156 atoms): 478 s on 16 vCPUs (AMD EPYC).", "r²SCAN single point in our DFT code, 21 runs (2 to 157 atoms): 3 to 895 s each on 16 vCPUs (AMD EPYC, Intel Xeon).", "HSE06 single point in our DFT code, 10 runs (156 to 157 atoms): 226 to 429 s each on 32 vCPUs (AMD EPYC).", "r²SCAN relaxation in our DFT code, 4 runs (468 to 469 atoms): 706 to 1,463 s each on 32 vCPUs (AMD EPYC).", "r²SCAN single point in our DFT code, 4 runs (468 to 469 atoms): 395 to 853 s each on 32 vCPUs (AMD EPYC).", "r²SCAN band edges of a bulk crystal in our DFT code, 2 runs (2 atoms): 5 s each on 16 vCPUs (AMD EPYC).", "HSE06 band edges of a bulk crystal in our DFT code (2 atoms): 7 s on 16 vCPUs (AMD EPYC)."]}